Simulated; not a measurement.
{"formula": "PuBrCl2", "space_group": "Cc", "property": "relaxed structure and formation energy", "method": {"name": "r²SCAN+U (U = 1 eV on Pu)", "program": "dft", "known_error": "On 18 oxides and halides of Np and Pu in our tests, each left out of the fit of its elements' energies, it missed measured formation enthalpies by 0.04 eV per atom on average, but, partly against estimated enthalpies, it put some halides 0.05 to 0.27 too low."}, "notes": ["A learned potential took the relaxation's first steps, and DFT finished it. No distortion of lower symmetry was looked for, except any that an order of spins or orbitals brings, so the crystal may be unstable against one.", "The values with spin–orbit coupling rest on a further run, with no atom moved and the spins started along c. All the others leave it out.", "The hull is built from a list of measured and predicted phases of these elements, in the same method. Most of those were relaxed by a learned potential and then loosely by DFT, which in a few left the potential's cell as it was.", "The energies of the metals with a U, and of O₂, F₂ and Cl₂, each have a shift that is fitted to measured formation enthalpies.", "The density takes Pu's mass number as 244.", "A label such as Cl1 counts that element's sites, in the structure's order.", "The formation energy is relative to Pu's fitted energy, solid Br₂ and Cl₂'s fitted energy.", "Our list of phases has no other structure of this formula, so none was compared.", "The moments on plutonium are the spins alone, without the orbital moment, which opposes the spin and is usually as large or larger. The real moments on plutonium, and their order, may be quite different, or they may vanish. With five 5f electrons plutonium's real moment is about 1 μB at most, and with six it is zero, so a larger spin here doesn't mean a larger real moment.", "Plutonium has no stable isotope, so this crystal is radioactive.", "The formation energy isn't corrected for spin–orbit coupling.", "In our tests on NpO₂ and PuO₂, the gap in r²SCAN+U was 0.9 to 1.4 eV too narrow (against the measured gaps in McCleskey et al., J. Appl. Phys. 113, 013515, 2013).", "With spin–orbit coupling a gap in r²SCAN+U is usually too narrow, so it needn't be nearer the real one than the gap without.", "r²SCAN+U can choose the wrong magnetic order, or give one to a crystal that really has none."], "caution": "Some of these results are doubtful; see the notes after them.", "values": {"formation_energy_eV_per_atom": -2.25, "energy_above_hull_meV_per_atom": 52, "band_gap_eV": 1.75, "gap_is_direct": false, "least_direct_gap_eV": 1.78, "density_g_per_cm3": 4.72, "volume_Å3_per_atom": 34.71, "magnetic_order": "ferromagnetic", "kind_of_order_is_decided_in_this_method": true, "net_moment_μB_per_formula_unit": 5.0, "band_gap_with_spin_orbit_eV": 1.61, "dimensions_of_bonding": 3, "is_polar": true, "nearest_neighbours_Å": {"Pu–Cl": 2.72, "Pu–Br": 2.89}, "neighbours": {"Pu": "4 Cl (2 at 2.72, 1 at 2.74 and 1 at 2.76 Å) and 2 Br at 2.89 Å [PuCl₄Br₂ octahedron, angles 81 to 98°]", "Br": "2 Pu at 2.89 Å (95° apart)", "Cl1": "2 Pu at 2.72 and 2.74 Å (179° apart)", "Cl2": "2 Pu at 2.72 and 2.76 Å (102° apart)"}, "lowest_mixture_of_other_formulas": [{"formula": "PuCl3", "space_group": "P6_3/m", "share_of_atoms": 0.667, "formation_energy_eV_per_atom": -2.461, "structure_is_from": "the Materials Project"}, {"formula": "PuBr3", "space_group": "C2/m", "share_of_atoms": 0.333, "formation_energy_eV_per_atom": -1.983, "structure_is_from": "the Materials Project"}], "energy_above_that_mixture_meV_per_atom": 52}, "structure": {"cell": {"a": 6.891, "b": 11.918, "c": 7.293, "beta": 111.99}, "sites": [["Pu", "4a", 0, 0.0927, 0], ["Br", "4a", 0.2519, 0.0797, 0.76], ["Cl", "4a", 0.2537, 0.2505, 0.2488], ["Cl", "4a", 0.2789, 0.4281, 0.739]], "relaxed_in": "r²SCAN+U (U = 1 eV on Pu)", "before_relaxation": {"source": "a calculated one from the Alexandria database", "space_group": "Cc", "cell": {"a": 7.765, "b": 11.897, "c": 7.246, "beta": 117.55}, "sites": [["Pu", "4a", 0, 0.0915, 0], ["Br", "4a", 0.2292, 0.0825, 0.7829], ["Cl", "4a", 0.2464, 0.2497, 0.2563], ["Cl", "4a", 0.2939, 0.4325, 0.7141]]}}, "notes_on_the_results": {"notes": ["Through its 2 Br and 4 Cl, Pu shares edges with 2 Pu, and corners with 2 Pu (Pu–Cl–Pu 179°).", "Occupations of the f shells' natural orbitals, out of 1 for each spin, with U = 1 eV on Pu: Pu, majority 1.00, 0.99 × 4, 0.08, 0.07 and minority 0.04 × 2, 0.03, 0.02, 0.01 × 2, 0.00. These 5f orbitals are found without spin–orbit coupling, which would mix them, so the real states are combinations of them.", "The electrons with a U may settle in several states, and this is the lowest that a search found in this cell.", "The band gap is indirect, from the zone-boundary point k = (0.5, 0.5, 0) to Γ. Both edges of the gap belong to the majority spin. The least direct gap within one spin lies at Γ. Here k is in the reciprocal axes of the conventional cell."]}, "run_times": {"relaxation_and_ground_state": ["The learned potential PET-OMat, first guess at the structure, which DFT may not use (8 atoms): 8 s on 4 vCPUs (AMD EPYC).", "r²SCAN+U single point, 13 runs (spin-polarised): from 30 s (8 atoms, 24 k-points, light settings) to 2.9 min (8 atoms, 36 k-points) on 4 vCPUs, summing to 18 min.", "r²SCAN+U single point, 9 runs (spin-polarised): from 19 s (16 atoms, 32 k-points, light settings) to 8.8 min (32 atoms, 48 k-points) on 16 vCPUs, summing to 20 min.", "r²SCAN+U search for the lowest filling of the orbitals, 2 runs (8 atoms, spin-polarised, light settings): 61 s (8 k-points) and 70 s (12 k-points) on 4 vCPUs.", "r²SCAN+U relaxation, 4 runs (spin-polarised): from 48 s (8 atoms, 32 k-points, 2 steps) to 9.8 min (16 atoms, 18 k-points, 15 steps) on 16 vCPUs, summing to 23 min.", "r²SCAN+U single point with band energies, 2 runs (8 atoms, 192 k-points, spin-polarised): 67 s (bands at 28 k-points) and 2.1 min (bands at 83 k-points) on 16 vCPUs (Intel Xeon).", "r²SCAN+U single point with band energies (8 atoms, 3×3×3 k-mesh, bands at 15 k-points, spin-polarised): 2.0 min on 4 vCPUs (Intel Xeon).", "r²SCAN+U+SOC single point with band energies, 2 runs (8 atoms, 3×3×3 k-mesh): 2.5 min (bands at 15 k-points) and 5.7 min (with a search for the band edges over many further k-points) on 16 vCPUs (Intel Xeon).", "Together these used 16 vCPU-hours."]}}